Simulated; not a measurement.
{"formula": "HfZrO4", "space_group": "I4_1md", "property": "band gap under pressure", "method": {"name": "r²SCAN, from cells of slightly less and more volume with the shape and atoms relaxed, at 0 K", "program": "dft", "known_error": "In our tests of r²SCAN on nine mostly stiff crystals without moments, the gap's dE/d ln V was on average 1.0 eV from the measured one and its dE/dP 7 meV per GPa, though a soft crystal's error per GPa can be many times that."}, "notes": ["The slopes leave out spin–orbit coupling, which can change them.", "The remaining notes are on the crystal's structure and ground state.", "The gap in r²SCAN is typically 20 to 30% too narrow, by our tests."], "caution": "Some of these results are doubtful; see the notes after them.", "values": {"gap_slope_with_pressure_meV_per_GPa": 1.5, "gap_slope_with_log_volume_eV": -0.28, "least_direct_gap_slope_with_log_volume_eV": -0.85, "hydrostatic_bulk_modulus_GPa": 188}, "structure": {"cell": {"a": 7.178, "c": 10.43}, "sites": [["Hf", "8b", 0, 0.2498, 0], ["Zr", "8b", 0, 0.2502, 0.501], ["O", "4a", 0, 0, 0.1514], ["O", "4a", 0, 0, 0.4016], ["O", "4a", 0, 0, 0.6531], ["O", "4a", 0, 0, 0.9029], ["O", "16c", 0.2482, 0.2489, 0.8488]], "relaxed_in": "r²SCAN", "starting_structure": "a calculated one from the Alexandria database"}, "ground_state": {"method": "r²SCAN", "program": "dft", "energy_above_hull_meV_per_atom": 37, "band_gap_eV": 4.82, "band_gap_with_spin_orbit_eV": 4.82, "magnetic_order": "none"}, "notes_on_the_results": {"notes": ["With 2% less and more volume (steps of 0.02 in ln V), and the shape and atoms relaxed, the pressure changes by +3.98 and −3.53 GPa, which is a bulk modulus of 188 GPa. Each 1% of volume changes a by 0.24% and c by 0.51%.", "The r²SCAN gap changes by +2 meV when squeezed and by −9 meV when stretched, so dE/d ln V is −0.28 eV and dE/dP is 1.5 meV per GPa. The two sides differ, so that slope is rough.", "The least direct gap changes by +17 meV when squeezed and by −16 meV when stretched, so its dE/d ln V is −0.85 eV and its dE/dP is 4.5 meV per GPa.", "A slope of under 1 eV in the volume is within the method's error, so even its sign is unsure."]}, "run_times": {"this_property": ["r²SCAN relaxation in a fixed cell, 5 runs (24 atoms, 144 k-points): from 9 s (2 steps) to 25 s (5 steps) on 16 vCPUs (AMD EPYC), summing to 91 s.", "r²SCAN single point with band energies, 3 runs (24 atoms, 75 k-points, bands at 32 k-points): 11 to 12 s each on 16 vCPUs (AMD EPYC), summing to 34 s.", "Together these used 33 vCPU-minutes."]}}